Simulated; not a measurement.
{"material": "amorphous Si₀.₆Al₀.₄O₁.₅₄N₀.₁₇ on GaN", "family": "amorphous insulators on GaN and silicon carbide", "design": {"channel": "GaN", "host": "Si", "guest": "Al", "share": 0.4, "nitrogen": 0.1}, "what": "one periodic stack of amorphous Si₀.₆Al₀.₄O₁.₅₄N₀.₁₇ and GaN(0001), with two interfaces", "formula": "Al19Ga120H18N129O80Si28", "method": "Quenched from the melt with the learned potential PET-MAD, and partly relaxed in r²SCAN with the channel's inner planes held. The barriers use this stack's line-up, HSE06 edges for the channel, and dielectric-dependent PBE0 edges for the vibrating glass. The channel is two mirrored halves, whose backs are capped with hydrogen and face each other across a gap.", "check_against_measurements": {"summary": "Barriers for holes were compared with 18 photoemission values from three groups, mostly of simple oxides on GaN. A change of insulator within one group's values was 0.63 eV off, against 1.03 eV for predicting no change, but among the metal oxides alone it was hardly better than predicting no change. Barriers for electrons failed the same check (1.6 eV off, no better than no change), and oxynitrides, the interface's own dipole and the other properties are unchecked.", "properties": {"barrier for holes": {"bar": "missed, with an error in a change of 0.63 eV, where 0.5 was allowed and predicting no change gives 1.03", "least_change_taken_as_resolved": "0.65 eV"}}, "failed": {"barrier for electrons": "an error in a change of 1.63 eV, against a bar of 0.50 and 1.60 for predicting no change"}}, "known_limit": "Against 12 measured cases on GaN and SiC, ten of this method's conduction edges were within about 0.8 eV, as often high as low. MgO's was about 3 eV too low, and that of an oxide of Al and Ti 1.5 eV too high. So a change in the barrier for electrons between insulators was no better than predicting none.", "caveats": ["By our own rule, a cell is partly crystallised if its cations' strongest Bragg peak is over half a perfect crystal's. Glassy ones have 0.15 to 0.4 of it, and some lie between.", "The hybrid's gaps of these glasses can miss those of real films by about 2 eV either way. Silica's is 9.9 eV against a measured 8.9 (Afanas'ev and Stesmans, 2000), and MgO's barriers on GaN are 2.3 eV for holes and 0.1 for electrons, against a measured 1.2 and 2.8 (Supardan and colleagues, 2019)."], "against_photoemission": "This very pair wasn't compared. In the check's SiO₂ on GaN, the barrier for holes is within 0.1 eV of the median of 2 series of measurements (whose values span 1.2 eV). Nitrogen moves the valence edge, and this design may miss by another amount.", "quench_ps": 13.8, "partly_crystallised": false, "strongest_bragg_peak_of_the_cations": 0.22, "barriers_ev": {"electrons": 3.59, "holes": 1.117}, "r2scan_gap_at_one_k_point_ev": 0.599, "largest_force_left_ev_angstrom": 0.099, "structure_from_learned_potential": {"lattice_angstrom": [[9.567, 5.524, 0.0], [-9.567, 5.524, 0.0], [0.0, 0.0, 48.534]], "sites_fractional": [["Ga", 0.0029, 0.5015, 0.5754], ["Ga", 0.1709, 0.8497, 0.5785], ["Ga", 0.0131, 0.9984, 0.5819], ["Ga", 0.1623, 0.3264, 0.5751], ["Ga", 0.3296, 0.6645, 0.5799], ["Ga", 0.3161, 0.1432, 0.5793], ["Ga", 0.4873, 0.4855, 0.5802], ["Ga", 0.666, 0.8325, 0.578], ["Ga", 0.5044, 0.0044, 0.5784], ["Ga", 0.6627, 0.3334, 0.5795], ["Ga", 0.8292, 0.6629, 0.5707], ["Ga", 0.8378, 0.1698, 0.5761], ["N", 0.1678, 0.676, 0.5659], ["N", 0.3435, 0.9981, 0.5627], ["N", 0.1653, 0.163, 0.5632], ["N", 0.3299, 0.4979, 0.565], ["N", 0.5005, 0.8334, 0.5662], ["N", 0.4904, 0.3213, 0.5664], ["N", 0.6583, 0.6594, 0.5665], ["N", 0.8373, 0.9989, 0.5671], ["N", 0.67, 0.1687, 0.5649], ["N", 0.8316, 0.4973, 0.5645], ["N", 0.9934, 0.8281, 0.5638], ["N", 0.9985, 0.3342, 0.5621], ["Ga", 0.1681, 0.6694, 0.5252], ["Ga", 0.3352, 0.0005, 0.5238], ["Ga", 0.1668, 0.1656, 0.5242], ["Ga", 0.333, 0.4999, 0.5249], ["Ga", 0.4992, 0.8339, 0.5253], ["Ga", 0.4978, 0.3306, 0.5258], ["Ga", 0.6634, 0.6655, 0.5243], ["Ga", 0.8353, 0.0002, 0.5256], ["Ga", 0.6665, 0.1666, 0.5248], ["Ga", 0.8329, 0.4976, 0.5237], ["Ga", 0.0014, 0.8351, 0.5239], ["Ga", 0.9998, 0.3329, 0.5231], ["N", 0.0, 0.5, 0.5114], ["N", 0.1667, 0.8333, 0.5114], ["N", 0.0, 0.0, 0.5114], ["N", 0.1667, 0.3333, 0.5114], ["N", 0.3333, 0.6667, 0.5114], ["N", 0.3333, 0.1667, 0.5114], ["N", 0.5, 0.5, 0.5114], ["N", 0.6667, 0.8333, 0.5114], ["N", 0.5, 0.0, 0.5114], ["N", 0.6667, 0.3333, 0.5114], ["N", 0.8333, 0.6667, 0.5114], ["N", 0.8333, 0.1667, 0.5114], ["Ga", 0.0, 0.5, 0.4711], ["Ga", 0.1667, 0.8333, 0.4711], ["Ga", 0.0, 0.0, 0.4711], ["Ga", 0.1667, 0.3333, 0.4711], ["Ga", 0.3333, 0.6667, 0.4711], ["Ga", 0.3333, 0.1667, 0.4711], ["Ga", 0.5, 0.5, 0.4711], ["Ga", 0.6667, 0.8333, 0.4711], ["Ga", 0.5, 0.0, 0.4711], ["Ga", 0.6667, 0.3333, 0.4711], ["Ga", 0.8333, 0.6667, 0.4711], ["Ga", 0.8333, 0.1667, 0.4711], ["N", 0.1667, 0.6667, 0.4579], ["N", 0.3333, 1.0, 0.4579], ["N", 0.1667, 0.1667, 0.4579], ["N", 0.3333, 0.5, 0.4579], ["N", 0.5, 0.8333, 0.4579], ["N", 0.5, 0.3333, 0.4579], ["N", 0.6667, 0.6667, 0.4579], ["N", 0.8333, 1.0, 0.4579], ["N", 0.6667, 0.1667, 0.4579], ["N", 0.8333, 0.5, 0.4579], ["N", 0.0, 0.8333, 0.4579], ["N", 1.0, 0.3333, 0.4579], ["Ga", 0.1667, 0.6667, 0.4176], ["Ga", 0.3333, 1.0, 0.4176], ["Ga", 0.1667, 0.1667, 0.4176], ["Ga", 0.3333, 0.5, 0.4176], ["Ga", 0.5, 0.8333, 0.4176], ["Ga", 0.5, 0.3333, 0.4176], ["Ga", 0.6667, 0.6667, 0.4176], ["Ga", 0.8333, 1.0, 0.4176], ["Ga", 0.6667, 0.1667, 0.4176], ["Ga", 0.8333, 0.5, 0.4176], ["Ga", 0.0, 0.8333, 0.4176], ["Ga", 1.0, 0.3333, 0.4176], ["N", 0.0, 0.5, 0.4044], ["N", 0.1667, 0.8333, 0.4044], ["N", 0.0, 0.0, 0.4044], ["N", 0.1667, 0.3333, 0.4044], ["N", 0.3333, 0.6667, 0.4044], ["N", 0.3333, 0.1667, 0.4044], ["N", 0.5, 0.5, 0.4044], ["N", 0.6667, 0.8333, 0.4044], ["N", 0.5, 0.0, 0.4044], ["N", 0.6667, 0.3333, 0.4044], ["N", 0.8333, 0.6667, 0.4044], ["N", 0.8333, 0.1667, 0.4044], ["Ga", 0.0, 0.5, 0.3641], ["Ga", 0.1667, 0.8333, 0.3641], ["Ga", 0.0, 0.0, 0.3641], ["Ga", 0.1667, 0.3333, 0.3641], ["Ga", 0.3333, 0.6667, 0.3641], ["Ga", 0.3333, 0.1667, 0.3641], ["Ga", 0.5, 0.5, 0.3641], ["Ga", 0.6667, 0.8333, 0.3641], ["Ga", 0.5, 0.0, 0.3641], ["Ga", 0.6667, 0.3333, 0.3641], ["Ga", 0.8333, 0.6667, 0.3641], ["Ga", 0.8333, 0.1667, 0.3641], ["N", 0.1667, 0.6667, 0.3509], ["N", 0.3333, 1.0, 0.3509], ["N", 0.1667, 0.1667, 0.3509], ["N", 0.3333, 0.5, 0.3509], ["N", 0.5, 0.8333, 0.3509], ["N", 0.5, 0.3333, 0.3509], ["N", 0.6667, 0.6667, 0.3509], ["N", 0.8333, 1.0, 0.3509], ["N", 0.6667, 0.1667, 0.3509], ["N", 0.8333, 0.5, 0.3509], ["N", 0.0, 0.8333, 0.3509], ["N", 1.0, 0.3333, 0.3509], ["H", 0.3333, 1.0, 0.3298], ["H", 0.1667, 0.1667, 0.3298], ["H", 0.3333, 0.5, 0.3298], ["H", 0.5, 0.8333, 0.3298], ["H", 0.6667, 0.6667, 0.3298], ["H", 0.6667, 0.1667, 0.3298], ["H", 0.8333, 0.5, 0.3298], ["H", 0.0, 0.8333, 0.3298], ["H", 1.0, 0.3333, 0.3298], ["Ga", 0.9973, 0.5, 0.005], ["Ga", 0.1761, 0.8428, 0.0006], ["Ga", 0.9969, 0.998, 0.9994], ["Ga", 0.1748, 0.3366, 0.0006], ["Ga", 0.3279, 0.6626, 0.0024], ["Ga", 0.3383, 0.1669, 0.9991], ["Ga", 0.5034, 0.5014, 0.0011], ["Ga", 0.6669, 0.8394, 0.9997], ["Ga", 0.5093, 0.0083, 0.9992], ["Ga", 0.6655, 0.3346, 0.0008], ["Ga", 0.8397, 0.6703, 0.0012], ["Ga", 0.8481, 0.1768, 0.9975], ["N", 0.1647, 0.6712, 0.0142], ["N", 0.3424, 0.0061, 0.0141], ["N", 0.1672, 0.1627, 0.0117], ["N", 0.3391, 0.5017, 0.0149], ["N", 0.4981, 0.8332, 0.0122], ["N", 0.5009, 0.3345, 0.0138], ["N", 0.6718, 0.6728, 0.0117], ["N", 0.8337, 0.0026, 0.0131], ["N", 0.6807, 0.1757, 0.0127], ["N", 0.8306, 0.5018, 0.0148], ["N", 0.0046, 0.837, 0.0129], ["N", 0.0092, 0.3386, 0.014], ["Ga", 0.1669, 0.6682, 0.0543], ["Ga", 0.3352, 0.0015, 0.0536], ["Ga", 0.167, 0.1656, 0.0528], ["Ga", 0.3338, 0.4996, 0.0543], ["Ga", 0.5001, 0.834, 0.0532], ["Ga", 0.4998, 0.3329, 0.0537], ["Ga", 0.6672, 0.6678, 0.0532], ["Ga", 0.8336, 0.0009, 0.0532], ["Ga", 0.6693, 0.168, 0.0529], ["Ga", 0.8318, 0.4998, 0.0546], ["Ga", 0.0011, 0.8344, 0.0535], ["Ga", 0.0006, 0.3322, 0.0539], ["N", 0.0, 0.5, 0.0667], ["N", 0.1667, 0.8333, 0.0667], ["N", 0.0, 0.0, 0.0667], ["N", 0.1667, 0.3333, 0.0667], ["N", 0.3333, 0.6667, 0.0667], ["N", 0.3333, 0.1667, 0.0667], ["N", 0.5, 0.5, 0.0667], ["N", 0.6667, 0.8333, 0.0667], ["N", 0.5, 0.0, 0.0667], ["N", 0.6667, 0.3333, 0.0667], ["N", 0.8333, 0.6667, 0.0667], ["N", 0.8333, 0.1667, 0.0667], ["Ga", 0.0, 0.5, 0.107], ["Ga", 0.1667, 0.8333, 0.107], ["Ga", 0.0, 0.0, 0.107], ["Ga", 0.1667, 0.3333, 0.107], ["Ga", 0.3333, 0.6667, 0.107], ["Ga", 0.3333, 0.1667, 0.107], ["Ga", 0.5, 0.5, 0.107], ["Ga", 0.6667, 0.8333, 0.107], ["Ga", 0.5, 0.0, 0.107], ["Ga", 0.6667, 0.3333, 0.107], ["Ga", 0.8333, 0.6667, 0.107], ["Ga", 0.8333, 0.1667, 0.107], ["N", 0.1667, 0.6667, 0.1202], ["N", 0.3333, 1.0, 0.1202], ["N", 0.1667, 0.1667, 0.1202], ["N", 0.3333, 0.5, 0.1202], ["N", 0.5, 0.8333, 0.1202], ["N", 0.5, 0.3333, 0.1202], ["N", 0.6667, 0.6667, 0.1202], ["N", 0.8333, 1.0, 0.1202], ["N", 0.6667, 0.1667, 0.1202], ["N", 0.8333, 0.5, 0.1202], ["N", 0.0, 0.8333, 0.1202], ["N", 1.0, 0.3333, 0.1202], ["Ga", 0.1667, 0.6667, 0.1605], ["Ga", 0.3333, 1.0, 0.1605], ["Ga", 0.1667, 0.1667, 0.1605], ["Ga", 0.3333, 0.5, 0.1605], ["Ga", 0.5, 0.8333, 0.1605], ["Ga", 0.5, 0.3333, 0.1605], ["Ga", 0.6667, 0.6667, 0.1605], ["Ga", 0.8333, 1.0, 0.1605], ["Ga", 0.6667, 0.1667, 0.1605], ["Ga", 0.8333, 0.5, 0.1605], ["Ga", 0.0, 0.8333, 0.1605], ["Ga", 1.0, 0.3333, 0.1605], ["N", 0.0, 0.5, 0.1737], ["N", 0.1667, 0.8333, 0.1737], ["N", 0.0, 0.0, 0.1737], ["N", 0.1667, 0.3333, 0.1737], ["N", 0.3333, 0.6667, 0.1737], ["N", 0.3333, 0.1667, 0.1737], ["N", 0.5, 0.5, 0.1737], ["N", 0.6667, 0.8333, 0.1737], ["N", 0.5, 0.0, 0.1737], ["N", 0.6667, 0.3333, 0.1737], ["N", 0.8333, 0.6667, 0.1737], ["N", 0.8333, 0.1667, 0.1737], ["Ga", 0.0, 0.5, 0.2141], ["Ga", 0.1667, 0.8333, 0.2141], ["Ga", 0.0, 0.0, 0.2141], ["Ga", 0.1667, 0.3333, 0.2141], ["Ga", 0.3333, 0.6667, 0.2141], ["Ga", 0.3333, 0.1667, 0.2141], ["Ga", 0.5, 0.5, 0.2141], ["Ga", 0.6667, 0.8333, 0.2141], ["Ga", 0.5, 0.0, 0.2141], ["Ga", 0.6667, 0.3333, 0.2141], ["Ga", 0.8333, 0.6667, 0.2141], ["Ga", 0.8333, 0.1667, 0.2141], ["N", 0.1667, 0.6667, 0.2272], ["N", 0.3333, 1.0, 0.2272], ["N", 0.1667, 0.1667, 0.2272], ["N", 0.3333, 0.5, 0.2272], ["N", 0.5, 0.8333, 0.2272], ["N", 0.5, 0.3333, 0.2272], ["N", 0.6667, 0.6667, 0.2272], ["N", 0.8333, 1.0, 0.2272], ["N", 0.6667, 0.1667, 0.2272], ["N", 0.8333, 0.5, 0.2272], ["N", 0.0, 0.8333, 0.2272], ["N", 1.0, 0.3333, 0.2272], ["H", 0.3333, 1.0, 0.2483], ["H", 0.1667, 0.1667, 0.2483], ["H", 0.3333, 0.5, 0.2483], ["H", 0.5, 0.8333, 0.2483], ["H", 0.6667, 0.6667, 0.2483], ["H", 0.6667, 0.1667, 0.2483], ["H", 0.8333, 0.5, 0.2483], ["H", 0.0, 0.8333, 0.2483], ["H", 1.0, 0.3333, 0.2483], ["Si", 0.053, 0.2298, 0.7814], ["Si", 0.2059, 0.0991, 0.7767], ["Al", 0.1166, 0.5515, 0.9481], ["O", 0.1203, 0.194, 0.9125], ["Si", 0.2459, 0.225, 0.6792], ["O", 0.0735, 0.3922, 0.654], ["O", 0.8056, 0.2183, 0.7707], ["O", 0.7789, 0.9761, 0.7445], ["O", 0.1593, 0.6202, 0.7519], ["O", 0.8248, 0.0043, 0.9162], ["N", 0.9095, 0.1741, 0.9608], ["O", 0.3839, 0.2157, 0.6905], ["O", 0.3132, 0.9574, 0.6634], ["Al", 0.4423, 0.0739, 0.9417], ["Al", 0.9963, 0.1168, 0.72], ["Al", 0.4908, 0.8598, 0.8146], ["Si", 0.5996, 0.7169, 0.8488], ["O", 0.54, 0.1487, 0.858], ["O", 0.6453, 0.8229, 0.6185], ["O", 0.0114, 0.7167, 0.7536], ["Si", 0.2555, 0.3006, 0.8935], ["O", 0.4884, 0.8512, 0.656], ["Si", 0.8763, 0.3247, 0.7974], ["N", 0.2236, 0.4066, 0.8746], ["Si", 0.8369, 0.0112, 0.9491], ["O", 0.8681, 0.6361, 0.8768], ["O", 0.4943, 0.7781, 0.8445], ["O", 0.5306, 0.0561, 0.6169], ["Si", 0.5238, 0.362, 0.6965], ["O", 0.4878, 0.4458, 0.7207], ["O", 0.8757, 0.6593, 0.9621], ["O", 0.0708, 0.8783, 0.9208], ["O", 0.3769, 0.3923, 0.9197], ["O", 0.5528, 0.053, 0.7595], ["Al", 0.0701, 0.2638, 0.9386], ["Si", 0.1835, 0.8392, 0.9317], ["Si", 0.4811, 0.7343, 0.6366], ["O", 0.4998, 0.629, 0.6561], ["O", 0.7677, 0.2639, 0.8227], ["O", 0.0383, 0.4764, 0.6116], ["O", 0.6511, 0.9311, 0.697], ["O", 0.1298, 0.4423, 0.9236], ["Si", 0.1684, 0.5043, 0.888], ["O", 0.5759, 0.5967, 0.8703], ["O", 0.1554, 0.6783, 0.6598], ["O", 0.1085, 0.6733, 0.9293], ["O", 0.4747, 0.453, 0.6168], ["O", 0.4333, 0.6798, 0.9306], ["Si", 0.0094, 0.3207, 0.6252], ["N", 0.8995, 0.4476, 0.7339], ["O", 0.1507, 0.1136, 0.657], ["O", 0.0284, 0.2518, 0.7488], ["O", 0.7266, 0.5461, 0.7444], ["Al", 0.6892, 0.2083, 0.6292], ["Si", 0.7918, 0.4956, 0.7192], ["O", 0.859, 0.6241, 0.698], ["N", 0.8732, 0.1789, 0.7041], ["O", 0.6387, 0.6768, 0.8195], ["O", 0.7601, 0.3647, 0.8715], ["O", 0.814, 0.0323, 0.6545], ["O", 0.9259, 0.4858, 0.7891], ["O", 0.0695, 0.0266, 0.7522], ["O", 0.3227, 0.2184, 0.8778], ["O", 0.7774, 0.7757, 0.6595], ["Si", 0.9619, 0.9447, 0.7798], ["O", 0.2877, 0.897, 0.7537], ["O", 0.9276, 0.9336, 0.6195], ["O", 0.2062, 0.3385, 0.9633], ["O", 0.1584, 0.2091, 0.7061], ["O", 0.0486, 0.8419, 0.6647], ["Si", 0.8818, 0.5047, 0.8858], ["Si", 0.734, 0.8807, 0.7169], ["Si", 0.6005, 0.5769, 0.739], ["O", 0.0943, 0.2588, 0.6096], ["O", 0.399, 0.9379, 0.8043], ["Si", 0.1663, 0.764, 0.7396], ["O", 0.8943, 0.921, 0.7063], ["Si", 0.4074, 0.0047, 0.774], ["O", 0.8218, 0.7986, 0.7802], ["O", 0.7584, 0.1183, 0.8665], ["O", 0.6808, 0.8809, 0.9604], ["N", 0.7424, 0.7227, 0.9206], ["Al", 0.8895, 0.7796, 0.6845], ["O", 0.2059, 0.2425, 0.7846], ["O", 0.675, 0.391, 0.9625], ["N", 0.3343, 0.6546, 0.618], ["O", 0.3847, 0.1825, 0.9618], ["O", 0.4895, 0.4917, 0.9631], ["O", 0.9333, 0.0695, 0.7904], ["O", 0.659, 0.3531, 0.7067], ["Al", 0.4727, 0.9929, 0.6514], ["O", 0.2618, 0.5896, 0.9678], ["O", 0.6509, 0.1332, 0.664], ["Al", 0.892, 0.2819, 0.7341], ["Si", 0.4006, 0.79, 0.9091], ["O", 0.1005, 0.9682, 0.7971], ["Al", 0.4593, 0.1938, 0.8828], ["O", 0.5748, 0.4479, 0.6676], ["Al", 0.6902, 0.0262, 0.7682], ["O", 0.8391, 0.4777, 0.9189], ["Si", 0.6577, 0.7446, 0.7891], ["N", 0.6198, 0.8747, 0.791], ["Al", 0.7462, 0.6868, 0.8847], ["Al", 0.7377, 0.9772, 0.8846], ["O", 0.7471, 0.844, 0.8651], ["Si", 0.4661, 0.4725, 0.6493], ["O", 0.2853, 0.6727, 0.8894], ["Al", 0.0966, 0.9733, 0.637], ["O", 0.5081, 0.2242, 0.9178], ["O", 0.3617, 0.1264, 0.7757], ["O", 0.6478, 0.7152, 0.7201], ["O", 0.3151, 0.3745, 0.6632], ["O", 0.5585, 0.6155, 0.7683], ["Si", 0.7086, 0.2212, 0.8544], ["O", 0.5702, 0.8726, 0.9018], ["O", 0.9351, 0.9428, 0.9611], ["Si", 0.9904, 0.5591, 0.7595], ["N", 0.3522, 0.9106, 0.9188], ["Si", 0.7529, 0.08, 0.681], ["Si", 0.7908, 0.8929, 0.6391], ["Si", 0.8315, 0.4998, 0.9509], ["Al", 0.619, 0.7764, 0.9283], ["Al", 0.4792, 0.3422, 0.9422], ["O", 0.9536, 0.473, 0.966], ["O", 0.1731, 0.796, 0.7073], ["O", 0.8432, 0.2122, 0.6163], ["Al", 0.3453, 0.4994, 0.9459], ["O", 0.2154, 0.8855, 0.9643], ["N", 0.1815, 0.9909, 0.6041], ["O", 0.0254, 0.3287, 0.8018], ["O", 0.6916, 0.3515, 0.6162], ["Si", 0.1797, 0.8159, 0.6743], ["Al", 0.9102, 0.803, 0.9372], ["O", 0.5472, 0.0473, 0.9635], ["O", 0.0256, 0.5046, 0.8798], ["Al", 0.1707, 0.5652, 0.639]]}, "structure_after_r2scan": {"lattice_angstrom": [[9.567, 5.524, 0.0], [-9.567, 5.524, 0.0], [0.0, 0.0, 48.534]], "sites_fractional": [["Ga", 0.0034, 0.5034, 0.5755], ["Ga", 0.1706, 0.8504, 0.5787], ["Ga", 0.0133, 0.9985, 0.5826], ["Ga", 0.1626, 0.328, 0.5754], ["Ga", 0.3294, 0.6653, 0.5803], ["Ga", 0.3158, 0.1439, 0.5799], ["Ga", 0.4882, 0.4879, 0.58], ["Ga", 0.6664, 0.8346, 0.5784], ["Ga", 0.5038, 0.0058, 0.5785], ["Ga", 0.6627, 0.3348, 0.5792], ["Ga", 0.8292, 0.6641, 0.5714], ["Ga", 0.8382, 0.172, 0.5765], ["N", 0.1682, 0.677, 0.5659], ["N", 0.3426, 0.9995, 0.5628], ["N", 0.1648, 0.1638, 0.5637], ["N", 0.33, 0.4993, 0.5651], ["N", 0.5007, 0.8347, 0.5664], ["N", 0.4902, 0.323, 0.5664], ["N", 0.6589, 0.6618, 0.5665], ["N", 0.8375, 0.0006, 0.5673], ["N", 0.6701, 0.1696, 0.5649], ["N", 0.8321, 0.4989, 0.5645], ["N", 0.9932, 0.8293, 0.564], ["N", 0.9988, 0.336, 0.5623], ["Ga", 0.1683, 0.6697, 0.5253], ["Ga", 0.3352, 0.0008, 0.524], ["Ga", 0.1668, 0.1658, 0.5245], ["Ga", 0.3329, 0.5001, 0.5251], ["Ga", 0.4993, 0.834, 0.5255], ["Ga", 0.4973, 0.3305, 0.5259], ["Ga", 0.6635, 0.6658, 0.5245], ["Ga", 0.8353, 0.0005, 0.5259], ["Ga", 0.6666, 0.1667, 0.5249], ["Ga", 0.833, 0.4981, 0.5239], ["Ga", 0.0011, 0.8351, 0.5241], ["Ga", 0.9999, 0.3331, 0.5233], ["N", 0.0, 0.5, 0.5114], ["N", 0.1667, 0.8333, 0.5114], ["N", 0.0, 0.0, 0.5114], ["N", 0.1667, 0.3333, 0.5114], ["N", 0.3333, 0.6667, 0.5114], ["N", 0.3333, 0.1667, 0.5114], ["N", 0.5, 0.5, 0.5114], ["N", 0.6667, 0.8333, 0.5114], ["N", 0.5, 0.0, 0.5114], ["N", 0.6667, 0.3333, 0.5114], ["N", 0.8333, 0.6667, 0.5114], ["N", 0.8333, 0.1667, 0.5114], ["Ga", 0.0, 0.5, 0.4711], ["Ga", 0.1667, 0.8333, 0.4711], ["Ga", 0.0, 0.0, 0.4711], ["Ga", 0.1667, 0.3333, 0.4711], ["Ga", 0.3333, 0.6667, 0.4711], ["Ga", 0.3333, 0.1667, 0.4711], ["Ga", 0.5, 0.5, 0.4711], ["Ga", 0.6667, 0.8333, 0.4711], ["Ga", 0.5, 0.0, 0.4711], ["Ga", 0.6667, 0.3333, 0.4711], ["Ga", 0.8333, 0.6667, 0.4711], ["Ga", 0.8333, 0.1667, 0.4711], ["N", 0.1667, 0.6667, 0.4579], ["N", 0.3333, 1.0, 0.4579], ["N", 0.1667, 0.1667, 0.4579], ["N", 0.3333, 0.5, 0.4579], ["N", 0.5, 0.8333, 0.4579], ["N", 0.5, 0.3333, 0.4579], ["N", 0.6667, 0.6667, 0.4579], ["N", 0.8333, 1.0, 0.4579], ["N", 0.6667, 0.1667, 0.4579], ["N", 0.8333, 0.5, 0.4579], ["N", 0.0, 0.8333, 0.4579], ["N", 1.0, 0.3333, 0.4579], ["Ga", 0.1667, 0.6667, 0.4176], ["Ga", 0.3333, 1.0, 0.4176], ["Ga", 0.1667, 0.1667, 0.4176], ["Ga", 0.3333, 0.5, 0.4176], ["Ga", 0.5, 0.8333, 0.4176], ["Ga", 0.5, 0.3333, 0.4176], ["Ga", 0.6667, 0.6667, 0.4176], ["Ga", 0.8333, 1.0, 0.4176], ["Ga", 0.6667, 0.1667, 0.4176], ["Ga", 0.8333, 0.5, 0.4176], ["Ga", 0.0, 0.8333, 0.4176], ["Ga", 1.0, 0.3333, 0.4176], ["N", 0.0, 0.5, 0.4044], ["N", 0.1667, 0.8333, 0.4044], ["N", 0.0, 0.0, 0.4044], ["N", 0.1667, 0.3333, 0.4044], ["N", 0.3333, 0.6667, 0.4044], ["N", 0.3333, 0.1667, 0.4044], ["N", 0.5, 0.5, 0.4044], ["N", 0.6667, 0.8333, 0.4044], ["N", 0.5, 0.0, 0.4044], ["N", 0.6667, 0.3333, 0.4044], ["N", 0.8333, 0.6667, 0.4044], ["N", 0.8333, 0.1667, 0.4044], ["Ga", 0.0, 0.5, 0.3641], ["Ga", 0.1667, 0.8333, 0.3641], ["Ga", 0.0, 0.0, 0.3641], ["Ga", 0.1667, 0.3333, 0.3641], ["Ga", 0.3333, 0.6667, 0.3641], ["Ga", 0.3333, 0.1667, 0.3641], ["Ga", 0.5, 0.5, 0.3641], ["Ga", 0.6667, 0.8333, 0.3641], ["Ga", 0.5, 0.0, 0.3641], ["Ga", 0.6667, 0.3333, 0.3641], ["Ga", 0.8333, 0.6667, 0.3641], ["Ga", 0.8333, 0.1667, 0.3641], ["N", 0.1667, 0.6667, 0.3509], ["N", 0.3333, 1.0, 0.3509], ["N", 0.1667, 0.1667, 0.3509], ["N", 0.3333, 0.5, 0.3509], ["N", 0.5, 0.8333, 0.3509], ["N", 0.5, 0.3333, 0.3509], ["N", 0.6667, 0.6667, 0.3509], ["N", 0.8333, 1.0, 0.3509], ["N", 0.6667, 0.1667, 0.3509], ["N", 0.8333, 0.5, 0.3509], ["N", 0.0, 0.8333, 0.3509], ["N", 1.0, 0.3333, 0.3509], ["H", 0.3333, 1.0, 0.3298], ["H", 0.1667, 0.1667, 0.3298], ["H", 0.3333, 0.5, 0.3298], ["H", 0.5, 0.8333, 0.3298], ["H", 0.6667, 0.6667, 0.3298], ["H", 0.6667, 0.1667, 0.3298], ["H", 0.8333, 0.5, 0.3298], ["H", 0.0, 0.8333, 0.3298], ["H", 1.0, 0.3333, 0.3298], ["Ga", 0.9949, 0.4974, 0.0049], ["Ga", 0.1732, 0.8409, 0.0005], ["Ga", 0.9938, 0.9949, 0.9987], ["Ga", 0.1723, 0.3341, 0.0005], ["Ga", 0.3253, 0.66, 0.002], ["Ga", 0.3358, 0.1641, 0.9986], ["Ga", 0.5006, 0.4983, 0.0005], ["Ga", 0.6645, 0.8369, 0.9994], ["Ga", 0.5067, 0.0063, 0.9988], ["Ga", 0.6632, 0.3323, 0.0006], ["Ga", 0.8375, 0.6679, 0.0011], ["Ga", 0.8452, 0.1737, 0.9967], ["N", 0.1624, 0.6692, 0.014], ["N", 0.3403, 0.004, 0.014], ["N", 0.1647, 0.16, 0.0116], ["N", 0.337, 0.4993, 0.0148], ["N", 0.496, 0.8311, 0.012], ["N", 0.4986, 0.332, 0.0137], ["N", 0.6693, 0.6702, 0.0115], ["N", 0.8315, 0.0004, 0.0129], ["N", 0.6784, 0.1733, 0.0125], ["N", 0.8288, 0.4999, 0.0148], ["N", 0.0018, 0.8351, 0.013], ["N", 0.0062, 0.3353, 0.0138], ["Ga", 0.1666, 0.6681, 0.0541], ["Ga", 0.3351, 0.0014, 0.0534], ["Ga", 0.1666, 0.165, 0.0526], ["Ga", 0.3337, 0.4994, 0.0541], ["Ga", 0.4997, 0.8338, 0.0529], ["Ga", 0.4994, 0.3326, 0.0535], ["Ga", 0.6667, 0.6674, 0.0529], ["Ga", 0.8333, 0.0007, 0.0529], ["Ga", 0.6691, 0.1678, 0.0527], ["Ga", 0.8316, 0.4996, 0.0545], ["Ga", 0.0007, 0.8343, 0.0533], ["Ga", 0.0003, 0.3317, 0.0537], ["N", 0.0, 0.5, 0.0667], ["N", 0.1667, 0.8333, 0.0667], ["N", 0.0, 0.0, 0.0667], ["N", 0.1667, 0.3333, 0.0667], ["N", 0.3333, 0.6667, 0.0667], ["N", 0.3333, 0.1667, 0.0667], ["N", 0.5, 0.5, 0.0667], ["N", 0.6667, 0.8333, 0.0667], ["N", 0.5, 0.0, 0.0667], ["N", 0.6667, 0.3333, 0.0667], ["N", 0.8333, 0.6667, 0.0667], ["N", 0.8333, 0.1667, 0.0667], ["Ga", 0.0, 0.5, 0.107], ["Ga", 0.1667, 0.8333, 0.107], ["Ga", 0.0, 0.0, 0.107], ["Ga", 0.1667, 0.3333, 0.107], ["Ga", 0.3333, 0.6667, 0.107], ["Ga", 0.3333, 0.1667, 0.107], ["Ga", 0.5, 0.5, 0.107], ["Ga", 0.6667, 0.8333, 0.107], ["Ga", 0.5, 0.0, 0.107], ["Ga", 0.6667, 0.3333, 0.107], ["Ga", 0.8333, 0.6667, 0.107], ["Ga", 0.8333, 0.1667, 0.107], ["N", 0.1667, 0.6667, 0.1202], ["N", 0.3333, 1.0, 0.1202], ["N", 0.1667, 0.1667, 0.1202], ["N", 0.3333, 0.5, 0.1202], ["N", 0.5, 0.8333, 0.1202], ["N", 0.5, 0.3333, 0.1202], ["N", 0.6667, 0.6667, 0.1202], ["N", 0.8333, 1.0, 0.1202], ["N", 0.6667, 0.1667, 0.1202], ["N", 0.8333, 0.5, 0.1202], ["N", 0.0, 0.8333, 0.1202], ["N", 1.0, 0.3333, 0.1202], ["Ga", 0.1667, 0.6667, 0.1605], ["Ga", 0.3333, 1.0, 0.1605], ["Ga", 0.1667, 0.1667, 0.1605], ["Ga", 0.3333, 0.5, 0.1605], ["Ga", 0.5, 0.8333, 0.1605], ["Ga", 0.5, 0.3333, 0.1605], ["Ga", 0.6667, 0.6667, 0.1605], ["Ga", 0.8333, 1.0, 0.1605], ["Ga", 0.6667, 0.1667, 0.1605], ["Ga", 0.8333, 0.5, 0.1605], ["Ga", 0.0, 0.8333, 0.1605], ["Ga", 1.0, 0.3333, 0.1605], ["N", 0.0, 0.5, 0.1737], ["N", 0.1667, 0.8333, 0.1737], ["N", 0.0, 0.0, 0.1737], ["N", 0.1667, 0.3333, 0.1737], ["N", 0.3333, 0.6667, 0.1737], ["N", 0.3333, 0.1667, 0.1737], ["N", 0.5, 0.5, 0.1737], ["N", 0.6667, 0.8333, 0.1737], ["N", 0.5, 0.0, 0.1737], ["N", 0.6667, 0.3333, 0.1737], ["N", 0.8333, 0.6667, 0.1737], ["N", 0.8333, 0.1667, 0.1737], ["Ga", 0.0, 0.5, 0.2141], ["Ga", 0.1667, 0.8333, 0.2141], ["Ga", 0.0, 0.0, 0.2141], ["Ga", 0.1667, 0.3333, 0.2141], ["Ga", 0.3333, 0.6667, 0.2141], ["Ga", 0.3333, 0.1667, 0.2141], ["Ga", 0.5, 0.5, 0.2141], ["Ga", 0.6667, 0.8333, 0.2141], ["Ga", 0.5, 0.0, 0.2141], ["Ga", 0.6667, 0.3333, 0.2141], ["Ga", 0.8333, 0.6667, 0.2141], ["Ga", 0.8333, 0.1667, 0.2141], ["N", 0.1667, 0.6667, 0.2272], ["N", 0.3333, 1.0, 0.2272], ["N", 0.1667, 0.1667, 0.2272], ["N", 0.3333, 0.5, 0.2272], ["N", 0.5, 0.8333, 0.2272], ["N", 0.5, 0.3333, 0.2272], ["N", 0.6667, 0.6667, 0.2272], ["N", 0.8333, 1.0, 0.2272], ["N", 0.6667, 0.1667, 0.2272], ["N", 0.8333, 0.5, 0.2272], ["N", 0.0, 0.8333, 0.2272], ["N", 1.0, 0.3333, 0.2272], ["H", 0.3333, 1.0, 0.2483], ["H", 0.1667, 0.1667, 0.2483], ["H", 0.3333, 0.5, 0.2483], ["H", 0.5, 0.8333, 0.2483], ["H", 0.6667, 0.6667, 0.2483], ["H", 0.6667, 0.1667, 0.2483], ["H", 0.8333, 0.5, 0.2483], ["H", 0.0, 0.8333, 0.2483], ["H", 1.0, 0.3333, 0.2483], ["Si", 0.0374, 0.2183, 0.7813], ["Si", 0.1837, 0.0811, 0.7886], ["Al", 0.1106, 0.5453, 0.9481], ["O", 0.1115, 0.1866, 0.9121], ["Si", 0.2525, 0.2332, 0.6784], ["O", 0.0724, 0.398, 0.6544], ["O", 0.7966, 0.219, 0.7707], ["O", 0.7339, 0.9663, 0.7465], ["O", 0.1638, 0.6278, 0.7533], ["O", 0.812, 0.9922, 0.9152], ["N", 0.9006, 0.1676, 0.9596], ["O", 0.3907, 0.2245, 0.6892], ["O", 0.3086, 0.9614, 0.6638], ["Al", 0.4383, 0.0717, 0.9409], ["Al", 0.994, 0.1365, 0.7156], ["Al", 0.4601, 0.8185, 0.8179], ["Si", 0.5755, 0.6794, 0.8498], ["O", 0.5305, 0.1438, 0.8569], ["O", 0.6468, 0.828, 0.6189], ["O", 0.0131, 0.7205, 0.7548], ["Si", 0.2456, 0.2943, 0.8927], ["O", 0.4854, 0.8569, 0.6557], ["Si", 0.8694, 0.3264, 0.7973], ["N", 0.2143, 0.3996, 0.8739], ["Si", 0.8285, 0.0043, 0.9481], ["O", 0.8548, 0.6187, 0.8761], ["O", 0.4628, 0.731, 0.8469], ["O", 0.5277, 0.0589, 0.6167], ["Si", 0.5304, 0.3713, 0.6957], ["O", 0.4919, 0.4553, 0.719], ["O", 0.8713, 0.6545, 0.9623], ["O", 0.061, 0.8697, 0.9201], ["O", 0.3664, 0.3854, 0.9193], ["O", 0.5438, 0.0573, 0.7761], ["Al", 0.0634, 0.2574, 0.9382], ["Si", 0.1757, 0.8351, 0.9319], ["Si", 0.4809, 0.7398, 0.6369], ["O", 0.5043, 0.6377, 0.6563], ["O", 0.7646, 0.2647, 0.8232], ["O", 0.0387, 0.4833, 0.6119], ["O", 0.6474, 0.9327, 0.6961], ["O", 0.1267, 0.4376, 0.9237], ["Si", 0.1621, 0.4974, 0.8879], ["O", 0.565, 0.5649, 0.8715], ["O", 0.1506, 0.6856, 0.6606], ["O", 0.1019, 0.6691, 0.9305], ["O", 0.4761, 0.4621, 0.6166], ["O", 0.4263, 0.6735, 0.9309], ["Si", 0.0098, 0.3278, 0.6255], ["N", 0.9016, 0.4512, 0.7345], ["O", 0.1602, 0.1257, 0.6553], ["O", 0.0157, 0.237, 0.7481], ["O", 0.7232, 0.5459, 0.7452], ["Al", 0.6869, 0.2116, 0.6292], ["Si", 0.7952, 0.502, 0.7203], ["O", 0.8632, 0.6352, 0.6999], ["N", 0.8645, 0.1866, 0.7036], ["O", 0.6101, 0.6406, 0.8198], ["O", 0.7536, 0.3441, 0.8737], ["O", 0.813, 0.04, 0.6543], ["O", 0.9241, 0.4887, 0.7895], ["O", 0.0694, 0.9971, 0.7624], ["O", 0.3145, 0.2131, 0.8771], ["O", 0.781, 0.7873, 0.6615], ["Si", 0.9449, 0.934, 0.7867], ["O", 0.296, 0.9083, 0.7561], ["O", 0.9284, 0.9367, 0.6204], ["O", 0.1977, 0.332, 0.9632], ["O", 0.1604, 0.2126, 0.7049], ["O", 0.0478, 0.8525, 0.6677], ["Si", 0.873, 0.4915, 0.8861], ["Si", 0.7254, 0.8883, 0.7188], ["Si", 0.6019, 0.5824, 0.7386], ["O", 0.0946, 0.2659, 0.6099], ["O", 0.3475, 0.8746, 0.8092], ["Si", 0.1719, 0.7744, 0.7421], ["O", 0.8931, 0.9401, 0.7091], ["Si", 0.3838, 0.9829, 0.7838], ["O", 0.8068, 0.7875, 0.7841], ["O", 0.7392, 0.0946, 0.8639], ["O", 0.6735, 0.8748, 0.9601], ["N", 0.7324, 0.7107, 0.9209], ["Al", 0.8874, 0.7913, 0.6879], ["O", 0.187, 0.2306, 0.7884], ["O", 0.6711, 0.3865, 0.9629], ["N", 0.3325, 0.6586, 0.6185], ["O", 0.38, 0.1789, 0.9614], ["O", 0.4802, 0.4842, 0.9628], ["O", 0.9062, 0.0606, 0.7898], ["O", 0.6649, 0.3619, 0.706], ["Al", 0.4673, 0.9971, 0.6514], ["O", 0.2551, 0.5832, 0.968], ["O", 0.6456, 0.136, 0.6636], ["Al", 0.8763, 0.2765, 0.7357], ["Si", 0.3914, 0.7837, 0.9098], ["O", 0.0645, 0.9703, 0.8107], ["Al", 0.4546, 0.1944, 0.8817], ["O", 0.5803, 0.4551, 0.6665], ["Al", 0.6782, 0.019, 0.7752], ["O", 0.8347, 0.4716, 0.9194], ["Si", 0.6406, 0.7291, 0.7914], ["N", 0.605, 0.8588, 0.7963], ["Al", 0.7347, 0.6693, 0.8852], ["Al", 0.7234, 0.9581, 0.883], ["O", 0.724, 0.8158, 0.865], ["Si", 0.4702, 0.4813, 0.6492], ["O", 0.2746, 0.6662, 0.8905], ["Al", 0.0988, 0.9753, 0.6383], ["O", 0.5011, 0.2216, 0.917], ["O", 0.3336, 0.0964, 0.7909], ["O", 0.66, 0.7221, 0.7193], ["O", 0.3191, 0.3844, 0.6631], ["O", 0.55, 0.617, 0.767], ["Si", 0.6988, 0.2086, 0.854], ["O", 0.5595, 0.8634, 0.9016], ["O", 0.9274, 0.9371, 0.9606], ["Si", 0.9939, 0.5634, 0.7601], ["N", 0.3446, 0.9056, 0.9193], ["Si", 0.746, 0.0823, 0.6808], ["Si", 0.7921, 0.8988, 0.64], ["Si", 0.8268, 0.4946, 0.9511], ["Al", 0.612, 0.7696, 0.928], ["Al", 0.469, 0.3366, 0.9413], ["O", 0.9483, 0.4669, 0.9662], ["O", 0.1811, 0.8054, 0.7094], ["O", 0.8433, 0.2192, 0.6162], ["Al", 0.336, 0.4925, 0.9454], ["O", 0.2045, 0.8854, 0.9643], ["N", 0.1801, 0.9895, 0.6047], ["O", 0.0159, 0.325, 0.8006], ["O", 0.6882, 0.3533, 0.6158], ["Si", 0.1773, 0.8218, 0.6765], ["Al", 0.9018, 0.7954, 0.9369], ["O", 0.5426, 0.0456, 0.9631], ["O", 0.0187, 0.4973, 0.88], ["Al", 0.169, 0.5725, 0.6401]]}, "definitions": "The barrier for holes is the channel's valence edge less the insulator's, and that for electrons is the insulator's conduction edge less the channel's. By our own rule, the glass's valence edge passes over one filled level for every 20 anions, which in oxides usually puts it 0.2 to 0.7 eV under the highest, and with nitrogen can put it further. Its conduction edge passes over up to as many empty levels that are spread over fewer than ten atoms.", "run_times": ["r²SCAN and HSE06 on the channel's crystal (4 atoms): 11 s on 16 vCPUs (Intel Xeon).", "melt, quench and vibrations of the glass with PET-MAD, 6 runs (122 atoms): 3,260 to 3,949 s each on 4 vCPUs (AMD EPYC).", "r²SCAN relaxation of the glass in the DFT code, 6 runs (122 atoms): 110 to 464 s each on 16 vCPUs (AMD EPYC, Intel Xeon).", "levels of the glass in the DFT code, once with HSE06 and twice with dielectric-dependent PBE0, 6 runs (122 atoms): 209 to 330 s each on 16 vCPUs (AMD EPYC, Intel Xeon).", "melt and quench of the insulator on the channel with PET-MAD, 10 runs (304 atoms): 671 to 2,157 s each on 16 vCPUs (AMD EPYC, Intel Xeon).", "r²SCAN relaxation of the stack in the DFT code, 10 runs (394 atoms): 447 to 1,573 s each on 16 vCPUs (AMD EPYC, Intel Xeon)."]}